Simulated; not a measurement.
{"formula": "Cs4Ho3ErSe8", "space_group": "R-3m", "property": "effective masses", "method": {"name": "r²SCAN+rVV10 without spin–orbit coupling or phonons, as the bare bands' conductivity masses, averaged over each edge's carriers at 300 K", "program": "Our DFT code and BoltzTraP2 26.3.1", "known_error": "We have no test with 4f electrons in the core, and in our tests against HSE06 with spin–orbit coupling, r²SCAN's mean masses were 8% off for the electrons of 12 semiconductors and 13% off for the holes of nine, which were mostly too light."}, "notes": ["A carrier's mass is the harmonic mean over directions.", "The distance to the next band is the least at one k-point, among the states within 0.1 eV of the edge.", "Real 4f levels, which are left out, can lie within the gap, and then take the place of a band edge.", "Spin–orbit coupling splits a degenerate valence top, and can make the holes' density-of-states mass lighter.", "The calculated cell is nearly 4 copies of a smaller one. That folds the bands, so the next band can be the same one, brought from another wavevector.", "The remaining notes are on the crystal's structure and ground state.", "Ho and Er are calculated as trivalent, with their 4f electrons held in the core, so those moments and levels are left out. Their PAW files are pslibrary's, regenerated with an added f projector that was set by agreement with VASP.", "The gap in r²SCAN+rVV10 is usually too narrow, but the 4f levels that are left out, above all Pr's and Tb's, can really lie inside a wide gap, and make the real one narrower still."], "values": {"electron_mass_mₑ": 0.45, "electron_masses_by_direction_mₑ": {"in the ab plane": 0.42, "along c": 0.55}, "electron_density_of_states_mass_mₑ": 1.1, "effective_density_of_conduction_states_at_300_K_per_cm3": 3e+19, "distance_to_the_next_conduction_band_eV": 0.0, "hole_mass_mₑ": 0.71, "hole_masses_by_direction_mₑ": {"in the ab plane": 0.51, "along c": 3.9}, "hole_density_of_states_mass_mₑ": 1.5, "effective_density_of_valence_states_at_300_K_per_cm3": 4.6e+19, "distance_to_the_next_valence_band_eV": 0.0}, "structure": {"cell": {"a": 8.357, "c": 24.917}, "sites": [["Cs", "3a", 0, 0, 0], ["Cs", "9e", 0.5, 0, 0], ["Ho", "9d", 0.5, 0, 0.5], ["Er", "3b", 0, 0, 0.5], ["Se", "6c", 0, 0, 0.2286], ["Se", "18h", 0.1662, 0.8338, 0.5618]], "relaxed_in": "r²SCAN+rVV10", "starting_structure": "a calculated one from the Alexandria database"}, "ground_state": {"method": "r²SCAN+rVV10", "program": "our DFT code", "energy_above_hull_meV_per_atom": 2, "magnetic_order_without_4f_moments": "none"}, "notes_on_the_results": {"notes": ["Three bands meet at the conduction bottom, to within 5 meV.", "Two bands meet at the valence top, to within 5 meV."]}, "run_times": {"this_property": ["Our DFT code, r²SCAN+rVV10 single point with band energies, 6 runs (16 atoms, 25 k-points): from 13 s (bands at 17 k-points) to 67 s (bands at 320 k-points) on 16 vCPUs (Intel Xeon), summing to 4.3 min.", "BoltzTraP2, band interpolation and Boltzmann transport (16 atoms, 6 bands, 576 irreducible k-points): 8 s on 4 vCPUs (AMD EPYC).", "Together these used 69 vCPU-minutes."]}}